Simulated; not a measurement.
{"formula": "BaMnRuAs2", "space_group": "I-4m2", "property": "band gap", "method": {"name": "HSE06, without phonons or spin–orbit coupling", "program": "dft", "known_error": "In our tests HSE06 closed several narrow gaps, of up to 0.3 eV, and an optical one of 0.75 eV. A zero can also be false where the real crystal has a lower symmetry."}, "notes": ["The run keeps the crystal's symmetry, so it could miss a gap that needs orbitals or charges to order.", "The remaining notes are on the crystal's structure and ground state.", "r²SCAN can give a metal moments that are too large, or that the real one lacks, and can choose the wrong order."], "caution": "The crystal's structure or ground state is in some doubt; see the notes after the results.", "structure": {"cell": {"a": 3.999, "c": 13.432}, "sites": [["Ba", "2a", 0, 0, 0], ["Mn", "2c", 0, 0.5, 0.25], ["Ru", "2d", 0, 0.5, 0.75], ["As", "4e", 0, 0, 0.3571]], "relaxed_in": "r²SCAN", "starting_structure": "a calculated one from the Open Quantum Materials Database"}, "values": {"band_gap_eV": 0.0}, "ground_state": {"method": "r²SCAN", "program": "dft", "energy_above_hull_meV_per_atom": 119, "band_gap_eV": 0.0, "magnetic_order": "ferromagnetic", "kind_of_order_is_decided_in_this_method": false}, "notes_on_the_results": {"notes": ["Neither spin has a gap at the Fermi level in HSE06.", "The remaining notes are on the crystal's structure and ground state.", "The magnetic order is undecided, since the lowest states are too close to rank with confidence."]}, "run_times": {"this_property": ["HSE06 single point with band energies (5 atoms, 147 k-points, bands at 11 k-points, spin-polarised): 42 s on 16 vCPUs (AMD EPYC).", "HSE06 single point (5 atoms, 147 k-points, spin-polarised): 30 s on 16 vCPUs (AMD EPYC).", "Together these used 19 vCPU-minutes."]}}